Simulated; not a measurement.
{"formula": "YB6", "space_group": "Pm-3m", "property": "dilute substitutional solute", "of": {"solute": "Al"}, "method": {"name": "r²SCAN supercell, relaxed in a fixed cell and corrected for its strain", "program": "dft", "known_error": "In pure non-magnetic metals, plain r²SCAN missed 22 measured heats of solution by 0.13 eV on average and up to 0.5, 32 changes of volume by 0.6 Å³ and up to 3.8, with transition metals' the worst, and 18 bindings with a vacancy by 0.07 eV and up to 0.2, and all three heats at saturation were 0.3 to 0.7 eV too high; no compound was checked."}, "notes": ["One atom of Al took the place of one of Y or B in a supercell of 84 atoms that repeats every 10.0 Å, and the atoms were relaxed in the fixed cell. Each of two unlike sites was calculated."], "values": {"replaces": "Y", "heat_of_solution_from_its_element_eV": 1.56, "chemical_potential_of_the_replaced_atom_for_that_heat_from_its_element_eV": -3.23, "heat_of_solution_at_saturation_eV": 2.29, "change_of_volume_Å3_per_solute_atom": 4.4, "strongest_binding_with_a_neighbouring_vacancy_eV": 0.06, "that_vacancy_is_of": "Y"}, "structure": {"cell": {"a": 4.089}, "sites": [["Y", "1a", 0, 0, 0], ["B", "6f", 0.1989, 0.5, 0.5]], "relaxed_in": "r²SCAN", "starting_structure": "a calculated one from the Materials Project"}, "ground_state": {"method": "r²SCAN", "program": "dft", "energy_above_hull_meV_per_atom": 13, "magnetic_order": "none"}, "notes_on_the_results": {"notes": ["Its heat of solution on Y is 1.56 eV, counted from fcc Al (space group Fm-3m). That is for the growth of the host that favours the solute most, with a chemical potential, counted from the element at 0 K, of −3.23 eV for Y, in equilibrium with solid YB₄ from the Materials Project and solid YB₁₂ from the Materials Project. The heat would be 4.06 eV on B, in the growth that favours each. At saturation the heat on Y is 2.29 eV, with chemical potentials, counted from the elements at 0 K, of −0.72 eV for Al and −3.23 eV for Y, in equilibrium with solid YB₄ from the Materials Project, solid YB₁₂ from the Materials Project and solid YAl₂B₂₈ (structure by analogy). That heat depends on how stable solid YAl₂B₂₈ really is, for which only a predicted structure was used. The higher the heat at saturation, the less dissolves.", "With the Al on Y, relaxing moves the nearest atoms: 24 B by 0.01 Å outwards. The Al stays on the site, and as nearest neighbours has 24 B at 3.01 Å. By the cell's stress and the host's bulk modulus, each atom of Al would swell the crystal by 4.4 Å³, or 45% of a mean atom's volume. This state has no moments, and no run started with one on the solute.", "On B the Al would change the volume by +16.8 Å³, and has 5 B at 1.84 to 2.01 Å.", "Its binding energy with a vacancy of Y at 4.09 Å is 0.06 eV, so they attract. There the Al, which is on Y, moves 2.03 Å towards the empty site, which is 50% of the way. That is counted from the solute and the vacancy in cells of their own, with every cell corrected for its strain. A lone vacancy takes −0.85 eV on Y and 2.02 eV on B, in the growth for which the heat of solution is given.", "With a vacancy of B at 3.00 Å, the Al moves over half way into the empty site, and the cell lies 0.88 eV under the two apart. That can part into other defects than those two, so it isn't counted as a binding, though it may be bound.", "No site between the atoms was calculated. Each cell was relaxed again after the Al, or a lone vacancy's neighbour, had been pushed 0.3 Å off its place, so that no symmetry could hold it. That gained no more than 0.02 eV. A lower form may still have been missed. Zero-point motion and the entropy of vibrations are left out."]}, "run_times": {"this_property": ["Choice of a supercell: 4 s on 16 vCPUs (AMD EPYC).", "r²SCAN single point (7 atoms, 2,304 k-points): 11 s on 4 vCPUs (AMD EPYC).", "r²SCAN single point, 2 runs (7 atoms, 2,304 k-points): 24 s each on 4 vCPUs (AMD EPYC).", "r²SCAN single point, 6 runs (192 k-points): from 57 s to 3.2 min (both of those: 83 atoms) on 16 vCPUs (AMD EPYC), summing to 14 min.", "r²SCAN relaxation in a fixed cell, 17 runs (3×3×3 k-mesh): from 12 s (84 atoms, 4 steps) to 2.0 min (83 atoms, 17 steps) on 16 vCPUs (AMD EPYC), summing to 12 min.", "r²SCAN relaxation in a fixed cell (83 atoms, 3×3×3 k-mesh, 9 steps): 57 s on 16 vCPUs (AMD EPYC).", "Together these used 7.4 vCPU-hours.", "Its runs, timed or not, include those on the perfect crystal, but not any shared ones behind its elements' energies and its competing phases."]}}